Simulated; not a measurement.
{"series": "Monolayers with In on the site of a cation beside a vacancy on the site of an anion", "what_changes": "the host", "about": "These values are gathered from the members' own records, and the series may have further members that aren't given here. A pair of members is compared in the methods that have both. The methods disagree on it if two put it in opposite orders, each by more than any stated margin, and it's otherwise too close to tell if one is within that margin. Signs are counted likewise. A percentage is null where the mean size is within the margin. Agreement between methods doesn't show that they're right.", "quantities": [{"quantity": "the neutral defect's formation energy, with every element from its own phase, in eV", "methods_and_checks": ["Plane-wave DFT, of single defects or pairs in free-standing monolayers, in cells of 72 to 252 sites at Γ, with no spin–orbit coupling. Each charge's lowest shape and spin was searched for, and charged cells are corrected to a lone defect. HSE06, r²SCAN+rVV10 and rev-vdW-DF2 are relaxed on their own lattices. The screened hybrid, whose exact exchange follows the sheet's screening, is a single point on HSE06's structure. X_Y is X on a site of Y, v a vacancy, ad an adatom and i an interstitial. The levels missed their lab check, by about 15% of the gap against 12 that were measured on substrates, and ordered those no better than chance. HSE06's type of doping was right in 24 of 26 cases. No formation energy was checked against a measurement."], "members": [{"member": "In_B–v_N in h-BN", "note": "The defect bends or strains the whole cell, so its energies depend on the cell's size, and a substrate would change them.", "HSE06": 9.79, "r²SCAN+rVV10": 9.62, "rev-vdW-DF2": 9.42}, {"member": "In_Sn–v_S in SnS₂", "HSE06": 1.32, "r²SCAN+rVV10": 1.48, "rev-vdW-DF2": 1.3}, {"member": "In_Sn–v_Se in SnSe₂", "note": "A carrier spreads over the cell, so this value depends on the cell's size. In r²SCAN+rVV10 it moves by +0.22 eV from Γ to the zone's boundary.", "HSE06": 0.82, "r²SCAN+rVV10": 0.91, "rev-vdW-DF2": 0.61}, {"member": "In_Ga–v_Se in GaSe", "HSE06": 2.85, "r²SCAN+rVV10": 2.69, "rev-vdW-DF2": 2.39}, {"member": "In_Ga–v_S in GaS", "HSE06": 2.99, "r²SCAN+rVV10": 2.9, "rev-vdW-DF2": 2.64}, {"member": "In_Sn–v_O in SnO", "HSE06": 3.99, "r²SCAN+rVV10": 4.34, "rev-vdW-DF2": 4.16}, {"member": "In_Sn–v_S in SnS", "HSE06": 2.16, "r²SCAN+rVV10": 2.23, "rev-vdW-DF2": 2.14}, {"member": "In_Sn–v_Se in SnSe", "note": "At the charge 0, r²SCAN+rVV10 has another shape or spin than HSE06, and rev-vdW-DF2 starts from that.", "HSE06": 2.06, "r²SCAN+rVV10": 2.05, "rev-vdW-DF2": 1.85}], "agreement": {"margin": 0.1, "all methods": {"on_each_member's_sign": {"agree": 8, "disagree": 0}, "on_each_pair's_order": {"agree": 27, "disagree": 0, "too_close_to_tell": 1}}, "r²SCAN+rVV10 against HSE06": {"on_each_member's_sign": {"agree": 8, "disagree": 0}, "on_each_pair's_order": {"agree": 27, "disagree": 0, "too_close_to_tell": 1}, "mean_difference": 0.03, "mean_absolute_difference_as_percent_of_the_mean_size": 4.2, "mean_absolute_difference_in_changes_between_members_as_percent_of_their_mean_size": 7.4}, "rev-vdW-DF2 against HSE06": {"on_each_member's_sign": {"agree": 8, "disagree": 0}, "on_each_pair's_order": {"agree": 27, "disagree": 0, "too_close_to_tell": 1}, "mean_difference": -0.184, "mean_absolute_difference_as_percent_of_the_mean_size": 7.0, "mean_absolute_difference_in_changes_between_members_as_percent_of_their_mean_size": 9.0}}}, {"quantity": "the (+1/0) level, in eV above the middle of each method's own gap", "methods_and_checks": ["Plane-wave DFT, of single defects or pairs in free-standing monolayers, in cells of 72 to 252 sites at Γ, with no spin–orbit coupling. Each charge's lowest shape and spin was searched for, and charged cells are corrected to a lone defect. HSE06, r²SCAN+rVV10 and rev-vdW-DF2 are relaxed on their own lattices. The screened hybrid, whose exact exchange follows the sheet's screening, is a single point on HSE06's structure. X_Y is X on a site of Y, v a vacancy, ad an adatom and i an interstitial. The levels missed their lab check, by about 15% of the gap against 12 that were measured on substrates, and ordered those no better than chance. HSE06's type of doping was right in 24 of 26 cases. No formation energy was checked against a measurement."], "members": [{"member": "In_B–v_N in h-BN", "note": "HSE06's gap is 5.67 eV.", "HSE06": -1.29, "screened hybrid": -1.13, "r²SCAN+rVV10": -1.56, "rev-vdW-DF2": -1.3}, {"member": "In_Sn–v_S in SnS₂", "note": "HSE06's gap is 2.52 eV.", "HSE06": 0.57, "screened hybrid": 0.51, "r²SCAN+rVV10": 0.41, "rev-vdW-DF2": 0.34}, {"member": "In_Sn–v_Se in SnSe₂", "note": "HSE06's gap is 1.52 eV. A carrier spreads over the cell, so this is a shallow, band-like level whose depth is mostly set by the cell's size, above all in the screened hybrid. In r²SCAN+rVV10 it moves by +0.18 eV from Γ to the zone's boundary.", "HSE06": 0.41, "screened hybrid": 0.44, "r²SCAN+rVV10": 0.22, "rev-vdW-DF2": 0.04}, {"member": "In_Ga–v_Se in GaSe", "note": "HSE06's gap is 2.85 eV.", "HSE06": -1.13, "screened hybrid": -1.14, "r²SCAN+rVV10": -1.29, "rev-vdW-DF2": -0.98}, {"member": "In_Ga–v_S in GaS", "note": "HSE06's gap is 3.24 eV.", "HSE06": -1.23, "screened hybrid": -1.25, "r²SCAN+rVV10": -1.34, "rev-vdW-DF2": -1.23}, {"member": "In_Sn–v_O in SnO", "note": "HSE06's gap is 3.99 eV.", "HSE06": 0.14, "screened hybrid": 0.08, "r²SCAN+rVV10": 0.0, "rev-vdW-DF2": 0.12}, {"member": "In_Sn–v_S in SnS", "note": "HSE06's gap is 2.23 eV.", "HSE06": 0.02, "screened hybrid": -0.03, "r²SCAN+rVV10": -0.09, "rev-vdW-DF2": 0.0}, {"member": "In_Sn–v_Se in SnSe", "note": "HSE06's gap is 1.60 eV. At the charge 0, r²SCAN+rVV10 has another shape or spin than HSE06, and rev-vdW-DF2 starts from that.", "HSE06": -0.13, "screened hybrid": -0.18, "r²SCAN+rVV10": -0.17, "rev-vdW-DF2": -0.09}], "agreement": {"margin": 0.1, "all methods": {"on_each_member's_sign": {"agree": 4, "disagree": 0, "too_close_to_tell": 4}, "on_each_pair's_order": {"agree": 20, "disagree": 1, "too_close_to_tell": 7}}, "screened hybrid against HSE06": {"on_each_member's_sign": {"agree": 6, "disagree": 0, "too_close_to_tell": 2}, "on_each_pair's_order": {"agree": 24, "disagree": 0, "too_close_to_tell": 4}, "mean_difference": -0.0075, "mean_absolute_difference_as_percent_of_the_mean_size": 8.9, "mean_absolute_difference_in_changes_between_members_as_percent_of_their_mean_size": 8.5}, "r²SCAN+rVV10 against HSE06": {"on_each_member's_sign": {"agree": 6, "disagree": 0, "too_close_to_tell": 2}, "on_each_pair's_order": {"agree": 24, "disagree": 0, "too_close_to_tell": 4}, "mean_difference": -0.148, "mean_absolute_difference_as_percent_of_the_mean_size": 24.0, "mean_absolute_difference_in_changes_between_members_as_percent_of_their_mean_size": 8.7}, "rev-vdW-DF2 against HSE06": {"on_each_member's_sign": {"agree": 5, "disagree": 0, "too_close_to_tell": 3}, "on_each_pair's_order": {"agree": 23, "disagree": 0, "too_close_to_tell": 5}, "mean_difference": -0.0575, "mean_absolute_difference_as_percent_of_the_mean_size": 17.1, "mean_absolute_difference_in_changes_between_members_as_percent_of_their_mean_size": 20.1}}}, {"quantity": "the (0/-1) level, in eV above the middle of each method's own gap", "methods_and_checks": ["Plane-wave DFT, of single defects or pairs in free-standing monolayers, in cells of 72 to 252 sites at Γ, with no spin–orbit coupling. Each charge's lowest shape and spin was searched for, and charged cells are corrected to a lone defect. HSE06, r²SCAN+rVV10 and rev-vdW-DF2 are relaxed on their own lattices. The screened hybrid, whose exact exchange follows the sheet's screening, is a single point on HSE06's structure. X_Y is X on a site of Y, v a vacancy, ad an adatom and i an interstitial. The levels missed their lab check, by about 15% of the gap against 12 that were measured on substrates, and ordered those no better than chance. HSE06's type of doping was right in 24 of 26 cases. No formation energy was checked against a measurement."], "members": [{"member": "In_B–v_N in h-BN", "note": "HSE06's gap is 5.67 eV.", "HSE06": 0.62, "screened hybrid": 0.92, "r²SCAN+rVV10": 0.34, "rev-vdW-DF2": 0.33}, {"member": "In_Sn–v_S in SnS₂", "note": "HSE06's gap is 2.52 eV.", "HSE06": 0.85, "screened hybrid": 0.89, "r²SCAN+rVV10": 0.82, "rev-vdW-DF2": 0.69}, {"member": "In_Sn–v_Se in SnSe₂", "note": "HSE06's gap is 1.52 eV. A carrier spreads over the cell at one of the two charges, so this value depends on the cell's size. In r²SCAN+rVV10 it moves by -0.10 eV from Γ to the zone's boundary.", "HSE06": 0.78, "screened hybrid": 0.73, "r²SCAN+rVV10": 0.78}, {"member": "In_Ga–v_Se in GaSe", "note": "HSE06's gap is 2.85 eV.", "HSE06": 0.76, "screened hybrid": 0.67, "r²SCAN+rVV10": 0.62, "rev-vdW-DF2": 0.81}, {"member": "In_Ga–v_S in GaS", "note": "HSE06's gap is 3.24 eV.", "HSE06": 0.94, "screened hybrid": 0.87, "r²SCAN+rVV10": 0.83, "rev-vdW-DF2": 0.84}, {"member": "In_Sn–v_O in SnO", "note": "HSE06's gap is 3.99 eV.", "HSE06": 0.54, "screened hybrid": 0.56, "r²SCAN+rVV10": 0.5, "rev-vdW-DF2": 0.47}, {"member": "In_Sn–v_S in SnS", "note": "HSE06's gap is 2.23 eV.", "HSE06": 0.2, "screened hybrid": 0.19, "r²SCAN+rVV10": 0.1, "rev-vdW-DF2": 0.09}, {"member": "In_Sn–v_Se in SnSe", "note": "HSE06's gap is 1.60 eV. At the charge 0, r²SCAN+rVV10 has another shape or spin than HSE06, and rev-vdW-DF2 starts from that. At the charge -1, r²SCAN+rVV10 has another shape or spin than HSE06, and rev-vdW-DF2 starts from that.", "HSE06": 0.02, "screened hybrid": -0.04, "r²SCAN+rVV10": -0.04, "rev-vdW-DF2": 0.04}], "agreement": {"margin": 0.1, "all methods": {"on_each_member's_sign": {"agree": 6, "disagree": 0, "too_close_to_tell": 2}, "on_each_pair's_order": {"agree": 16, "disagree": 4, "too_close_to_tell": 8}}, "screened hybrid against HSE06": {"on_each_member's_sign": {"agree": 7, "disagree": 0, "too_close_to_tell": 1}, "on_each_pair's_order": {"agree": 19, "disagree": 2, "too_close_to_tell": 7}, "mean_difference": 0.01, "mean_absolute_difference_as_percent_of_the_mean_size": 13.6, "mean_absolute_difference_in_changes_between_members_as_percent_of_their_mean_size": 33.7}, "r²SCAN+rVV10 against HSE06": {"on_each_member's_sign": {"agree": 6, "disagree": 0, "too_close_to_tell": 2}, "on_each_pair's_order": {"agree": 22, "disagree": 0, "too_close_to_tell": 6}, "mean_difference": -0.095, "mean_absolute_difference_as_percent_of_the_mean_size": 16.1, "mean_absolute_difference_in_changes_between_members_as_percent_of_their_mean_size": 26.2}, "rev-vdW-DF2 against HSE06": {"on_each_member's_sign": {"agree": 5, "disagree": 0, "too_close_to_tell": 2}, "on_each_pair's_order": {"agree": 16, "disagree": 0, "too_close_to_tell": 5}, "mean_difference": -0.0943, "mean_absolute_difference_as_percent_of_the_mean_size": 20.4, "mean_absolute_difference_in_changes_between_members_as_percent_of_their_mean_size": 33.2}}}]}